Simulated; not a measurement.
{"material": "amorphous SiO₂/largely crystalline HfO₂ with an oxide layer of Ag, at 10.9×10¹⁴ cations/cm²", "family": "thinner and thicker dipole layers between amorphous silica and largely crystalline hafnia", "design": {"dopant": "Ag", "codopant": null, "share": 50, "cations": 12}, "added_cations_1e14_per_cm2": {"Ag": 10.88}, "method": "Learned potentials made this structure. NEP89 quenched the two films, and PET-MAD relaxed them, and then, with every mass set to 25 u, melted the middle of the stack at 5000 K, held it at 3200 K for 4.5 ps, cooled it to 1400 K in 9 ps and then to 100 K, and relaxed it. r²SCAN at 500 eV (PAW, Γ point, dipole correction) then relaxed it for up to 12 steps, towards 0.12 eV/Å. Atoms tagged 0 stayed where the potentials put them, and those tagged 2 moved as one body. The undoped stacks' and crystalline oxides' values were calculated beforehand in the DFT code, with the same PAW files. A threshold shift is the vacuum step of a blank, which is the same stack with a layer of HfO₂, less this stack's. The blank's layer has as many cations as this one. What HSE06 adds to the blank is taken from a blank with eight. No cell was tested for whether bonds still join the silica to the hafnia.", "check_against_measurements": "At this dose the method failed its check. With La, Al and Y, mean shifts from the blank were 0.37 V off, where predicting no shift gives 0.29, though the three came out in the measured order. From the stack with no layer, which wasn't the check's zero, they were 0.20 V off. The measured values were interpolated or scaled from other doses, and the other elements and quantities are unchecked at this one. No measured shift was compared for Ag.", "limits": "There is no silicon channel, gate metal or fixed charge, and the layer was put at the interface by hand. The potentials have no explicit long-range electrostatics. PET-MAD's energies favour large dipoles more than r²SCAN's do, so it probably exaggerates differences between layers. The slab's free faces can set its gap. The melt's height is fixed by an assumed volume for each oxide, which the added thickness mostly repeats.", "note": "This is one small glass. Its step scatters from glass to glass by 0.6 to 1.2 V, depending on the layer, so only the mean of many is a prediction. A state's shares are as the DFT code divides it among the atoms, and another division would give other shares.", "zero_of_the_shifts": "The blank only adds HfO₂ to HfO₂, which should shift nothing, yet its vacuum step lies 0.41 ± 0.05 V from that of the stack with no layer, for an unknown cause. So the zero of these shifts is unsure by about that much, and those from the blank were mostly more negative than the measured ones.", "threshold_shift_of_all_cells_V": {"mean": -1.134, "standard_error": 0.082, "cells": 111, "mean_from_the_stack_with_no_layer": -0.73}, "left_out_of_the_mean_because": "the gap was under 0.2 eV", "r2SCAN": {"vacuum_step_hafnia_less_silica_eV": -1.272, "slab_gap_eV": 0.042, "highest_filled_state_shares": {"O": 0.51, "Si": 0.02, "Hf": 0.01, "Ag": 0.46}, "lowest_empty_state_shares": {"O": 0.49, "Si": 0.02, "Hf": 0.01, "Ag": 0.48}, "threshold_shift_V": -0.166, "largest_force_left_eV_per_angstrom": 0.116, "dopants": {"Ag": {"effective_coordination_number": 1.99, "oxygen_bond_angstrom": 2.207, "share_of_its_oxygens_on_Si": 0.73, "share_of_its_oxygens_on_Hf": 0.33}}, "Si_O_Si_bridges": 42, "oxygens_on_one_Si": 12, "O_O_bonds": 0}, "structure_from_the_learned_potentials": {"cell_angstrom": [10.5, 10.5, 30.0], "elements": "O Si Si O O Si Si O O Si O O O O O O Si Si O O O O O Si O O O O O Si O O Si Si Si O O O O O Si O Si O O Si O Si O O O O O O Si Si Si O Si O Si O O O O O Si Si Si O O O O O Hf O O O O O Hf O Hf O Hf O O O O Hf O O O O O Hf O Hf Hf O Hf O O Hf Hf O O O O Hf O O Hf O O Hf Hf O Hf Hf O Hf Hf O O O Hf O O O O Hf O Hf O O Hf Hf O O O O O O Ag Ag Ag Ag Ag Ag Ag O Ag Ag O Ag O Ag O Ag O O", "tags": "100010010110110111110011000011111010011100101100100110011100101100100111222212212121221211222221122221211212112212211212111111212112211222111111111111111111111111", "positions_angstrom": [[1.983, 5.936, 10.77], [0.858, 0.258, 6.886], [0.683, 7.931, 6.538], [0.767, 7.976, 8.168], [4.673, 2.117, 12.217], [5.648, 7.048, 6.793], [1.409, 3.101, 6.951], [5.112, 7.103, 13.012], [6.904, 7.275, 5.741], [1.396, 2.021, 12.306], [2.61, 9.082, 13.005], [8.52, 2.298, 8.414], [3.678, 1.684, 9.693], [4.242, 10.279, 11.237], [2.857, 6.079, 8.258], [1.585, 0.566, 11.6], [4.788, 3.464, 13.169], [4.771, 1.294, 10.82], [9.084, 7.658, 11.214], [2.049, 8.907, 10.365], [10.346, 3.455, 6.693], [1.143, 9.414, 6.004], [1.946, 1.791, 13.813], [8.576, 9.144, 10.707], [4.306, 6.373, 6.137], [8.108, 4.556, 7.192], [7.948, 8.412, 7.825], [8.141, 2.042, 5.941], [8.26, 9.859, 12.157], [7.473, 2.498, 9.696], [9.5, 4.98, 11.345], [3.599, 3.97, 14.124], [5.436, 6.139, 11.753], [8.178, 8.204, 6.204], [7.522, 3.65, 14.664], [1.36, 10.481, 8.409], [1.685, 6.778, 6.01], [2.014, 3.045, 11.225], [7.099, 9.287, 9.878], [2.424, 6.3, 16.317], [8.206, 0.493, 6.494], [6.148, 6.028, 7.941], [9.174, 3.546, 12.028], [6.993, 0.261, 7.589], [10.391, 2.613, 12.526], [2.666, 9.834, 11.575], [1.627, 2.932, 8.538], [8.802, 3.104, 7.017], [9.913, 9.601, 9.891], [5.395, 8.51, 7.522], [6.852, 3.969, 9.443], [8.368, 2.544, 11.037], [4.582, 6.535, 10.412], [9.749, 0.4, 7.008], [2.838, 5.842, 6.664], [2.704, 2.974, 9.757], [8.532, 6.191, 10.873], [7.033, 6.19, 11.452], [6.639, 9.308, 8.258], [1.596, 1.596, 6.318], [1.776, 5.259, 17.368], [2.412, 4.269, 6.378], [8.312, 3.979, 13.289], [6.245, 1.471, 10.095], [9.667, 7.594, 6.015], [8.064, 9.692, 5.499], [3.236, 5.768, 9.82], [0.899, 9.18, 9.259], [7.376, 5.182, 8.509], [8.458, 6.076, 9.266], [0.527, 4.428, 16.732], [3.705, 4.211, 9.646], [4.624, 6.51, 22.689], [4.294, 8.259, 24.5], [3.145, 10.01, 24.074], [7.103, 4.76, 24.454], [3.148, 1.495, 20.194], [9.547, 8.262, 24.497], [7.145, 10.013, 22.494], [8.467, 6.0, 18.264], [0.482, 1.26, 22.968], [8.554, 4.73, 20.572], [5.738, 4.759, 22.976], [6.117, 6.403, 19.04], [3.148, 3.009, 24.072], [1.85, 4.765, 24.45], [5.582, 2.968, 19.072], [7.151, 6.504, 22.492], [0.599, 2.959, 18.948], [7.534, 9.918, 20.319], [4.621, 3.01, 22.681], [4.62, 10.012, 22.69], [9.872, 6.513, 22.684], [1.849, 1.26, 24.44], [9.546, 4.765, 24.501], [1.958, 10.132, 20.264], [8.56, 8.18, 20.473], [8.401, 6.51, 24.077], [5.736, 1.262, 22.979], [9.544, 1.256, 24.496], [8.4, 3.011, 24.082], [0.938, 6.061, 18.59], [1.896, 3.014, 22.488], [7.196, 2.971, 20.374], [9.793, 4.614, 18.957], [7.152, 3.01, 22.496], [2.84, 4.293, 18.184], [9.872, 3.014, 22.692], [0.691, 1.255, 20.892], [9.822, 1.327, 19.265], [9.866, 10.01, 22.679], [7.105, 8.26, 24.446], [4.68, 4.865, 19.162], [1.896, 10.007, 22.487], [1.9, 6.509, 22.488], [4.78, 1.032, 19.064], [6.8, 6.103, 17.026], [4.29, 1.264, 24.5], [5.094, 8.248, 18.839], [3.148, 6.509, 24.075], [3.617, 6.839, 19.278], [1.994, 3.124, 20.372], [1.985, 6.42, 20.347], [8.139, 2.286, 15.289], [8.558, 2.934, 18.751], [5.282, 4.908, 17.197], [0.487, 4.764, 22.973], [3.236, 4.682, 20.678], [1.853, 8.262, 24.444], [6.002, 4.722, 20.879], [1.217, 8.269, 20.746], [8.399, 10.009, 24.076], [7.102, 1.264, 24.455], [7.56, 6.511, 20.435], [8.769, 10.256, 18.658], [4.292, 4.756, 24.495], [0.486, 8.263, 22.969], [5.734, 8.261, 22.976], [7.533, 5.015, 15.506], [5.997, 1.213, 20.864], [5.819, 7.832, 16.988], [8.493, 1.258, 20.749], [3.636, 9.639, 19.297], [5.987, 8.274, 20.776], [3.914, 6.41, 14.714], [9.526, 9.102, 14.111], [1.999, 1.063, 16.995], [7.952, 0.938, 13.59], [9.998, 1.303, 15.619], [6.34, 8.844, 12.735], [1.408, 3.228, 15.243], [5.154, 4.601, 12.1], [4.179, 3.113, 16.122], [9.937, 9.416, 16.961], [0.644, 4.812, 20.801], [2.164, 7.032, 12.522], [0.905, 0.018, 18.632], [1.487, 10.233, 14.572], [6.036, 3.152, 14.181], [1.053, 7.74, 15.495], [4.111, 1.319, 17.265], [6.151, 10.032, 18.81]]}, "structure_after_r2SCAN": {"cell_angstrom": [10.5, 10.5, 30.0], "elements": "O Si Si O O Si Si O O Si O O O O O O Si Si O O O O O Si O O O O O Si O O Si Si Si O O O O O Si O Si O O Si O Si O O O O O O Si Si Si O Si O Si O O O O O Si Si Si O O O O O Hf O O O O O Hf O Hf O Hf O O O O Hf O O O O O Hf O Hf Hf O Hf O O Hf Hf O O O O Hf O O Hf O O Hf Hf O Hf Hf O Hf Hf O O O Hf O O O O Hf O Hf O O Hf Hf O O O O O O Ag Ag Ag Ag Ag Ag Ag O Ag Ag O Ag O Ag O Ag O O", "tags": "100010010110110111110011000011111010011100101100100110011100101100100111222212212121221211222221122221211212112212211212111111212112211222111111111111111111111111", "positions_angstrom": [[1.987, 5.85, 10.761], [0.858, 0.258, 6.886], [0.683, 7.931, 6.538], [0.767, 7.976, 8.168], [4.612, 2.071, 12.123], [5.648, 7.048, 6.793], [1.409, 3.101, 6.951], [5.066, 7.033, 13.05], [6.904, 7.275, 5.741], [1.474, 1.975, 12.225], [2.751, 9.082, 12.933], [8.52, 2.298, 8.414], [3.709, 1.663, 9.585], [4.296, 10.239, 11.116], [2.857, 6.079, 8.258], [1.652, 0.536, 11.496], [4.787, 3.385, 13.091], [4.785, 1.272, 10.721], [9.077, 7.638, 11.231], [2.07, 8.854, 10.331], [10.346, 3.455, 6.693], [1.143, 9.414, 6.004], [2.041, 1.696, 13.72], [8.558, 9.114, 10.69], [4.306, 6.373, 6.137], [8.108, 4.556, 7.192], [7.948, 8.412, 7.825], [8.141, 2.042, 5.941], [8.182, 9.823, 12.104], [7.484, 2.499, 9.674], [9.441, 4.957, 11.477], [3.636, 3.955, 14.09], [5.423, 6.109, 11.771], [8.178, 8.204, 6.204], [7.452, 3.368, 14.634], [1.36, 10.481, 8.409], [1.685, 6.778, 6.01], [2.115, 3.021, 11.19], [7.077, 9.252, 9.872], [2.127, 6.059, 16.018], [8.206, 0.493, 6.494], [6.148, 6.028, 7.941], [9.203, 3.441, 12.006], [6.993, 0.261, 7.589], [10.48, 2.565, 12.45], [2.724, 9.8, 11.497], [1.627, 2.932, 8.538], [8.802, 3.104, 7.017], [9.916, 9.576, 9.908], [5.395, 8.51, 7.522], [6.852, 3.969, 9.443], [8.438, 2.489, 10.961], [4.567, 6.514, 10.438], [9.749, 0.4, 7.008], [2.838, 5.842, 6.664], [2.752, 2.963, 9.7], [8.515, 6.165, 10.919], [7.014, 6.206, 11.492], [6.639, 9.308, 8.258], [1.596, 1.596, 6.318], [1.531, 4.966, 17.054], [2.412, 4.269, 6.378], [8.296, 3.61, 13.288], [6.272, 1.46, 10.069], [9.667, 7.594, 6.015], [8.064, 9.692, 5.499], [3.246, 5.737, 9.802], [0.899, 9.18, 9.259], [7.376, 5.182, 8.509], [8.463, 6.033, 9.314], [0.23, 4.158, 16.463], [3.758, 4.197, 9.596], [4.352, 6.067, 22.442], [4.022, 7.817, 24.253], [2.873, 9.567, 23.827], [6.831, 4.317, 24.207], [2.894, 1.04, 19.959], [9.275, 7.82, 24.25], [6.873, 9.571, 22.247], [8.251, 5.624, 18.09], [0.21, 0.817, 22.72], [8.295, 4.301, 20.338], [5.466, 4.316, 22.728], [5.856, 6.001, 18.775], [2.876, 2.567, 23.824], [1.578, 4.323, 24.203], [5.358, 2.542, 18.824], [6.879, 6.061, 22.245], [0.404, 2.524, 18.644], [7.25, 9.494, 20.084], [4.349, 2.567, 22.434], [4.348, 9.57, 22.442], [9.6, 6.071, 22.437], [1.577, 0.817, 24.193], [9.274, 4.323, 24.253], [1.688, 9.681, 20.007], [8.276, 7.764, 20.263], [8.129, 6.068, 23.83], [5.464, 0.82, 22.732], [9.272, 0.813, 24.248], [8.128, 2.568, 23.835], [0.738, 5.644, 18.356], [1.624, 2.571, 22.241], [6.96, 2.572, 20.136], [9.566, 4.206, 18.736], [6.88, 2.568, 22.249], [2.697, 3.984, 17.631], [9.6, 2.571, 22.445], [0.417, 0.817, 20.636], [9.547, 0.901, 19.017], [9.594, 9.568, 22.432], [6.833, 7.817, 24.199], [4.453, 4.433, 18.837], [1.624, 9.564, 22.24], [1.628, 6.067, 22.24], [4.544, 0.621, 18.855], [6.603, 5.776, 16.824], [4.018, 0.822, 24.253], [4.797, 7.841, 18.595], [2.876, 6.066, 23.828], [3.369, 6.409, 19.048], [1.695, 2.624, 20.177], [1.749, 5.975, 20.116], [7.968, 2.023, 15.361], [8.339, 2.538, 18.52], [5.191, 4.44, 16.901], [0.215, 4.322, 22.726], [2.955, 4.165, 20.259], [1.581, 7.819, 24.197], [5.731, 4.311, 20.609], [0.98, 7.823, 20.478], [8.127, 9.567, 23.829], [6.83, 0.822, 24.208], [7.289, 6.084, 20.202], [8.497, 9.833, 18.421], [4.02, 4.313, 24.248], [0.214, 7.821, 22.722], [5.462, 7.819, 22.728], [7.474, 4.793, 15.342], [5.716, 0.77, 20.597], [5.45, 7.404, 16.699], [8.216, 0.84, 20.496], [3.347, 9.239, 18.962], [5.698, 7.856, 20.512], [3.799, 6.334, 14.655], [9.412, 8.935, 13.893], [1.727, 0.844, 16.906], [7.748, 0.738, 13.6], [9.771, 0.885, 15.546], [6.011, 8.998, 12.564], [1.098, 2.915, 15.093], [5.2, 4.547, 12.089], [3.876, 2.734, 15.783], [9.643, 8.969, 16.739], [0.383, 4.363, 20.545], [2.185, 7.035, 12.454], [0.635, -0.407, 18.395], [1.369, 10.075, 14.404], [5.954, 2.907, 14.124], [0.865, 7.556, 15.194], [3.856, 1.131, 17.031], [5.876, 9.611, 18.54]]}, "run_times": ["melt and quench of 2 cells with the learned potential PET-MAD, 64 runs (162 atoms): 2,714 to 6,648 s each on 4 vCPUs (AMD EPYC, Intel Xeon).", "r²SCAN relaxation, 126 runs (162 atoms): 126 to 1,139 s each on 16 vCPUs (AMD EPYC, Intel Xeon).", "HSE06 single point, 3 runs (162 atoms): 479 to 527 s each on 16 vCPUs (AMD EPYC)."]}